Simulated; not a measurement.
{"formula": "Pd2ZrIn", "space_group": "Fm-3m", "property": "relaxed structure and ground state", "method": {"name": "BLYP", "program": "dft", "in_general": "The crystal is relaxed with density functional theory in a plane-wave PAW code, using BLYP, a GGA functional, with spin. DFT starts from a learned potential's guess (PET-MAD or PET-OMat) where that lies near the starting structure, and from the starting structure too where the guess goes far. A few collinear magnetic orders are tried wherever a moment survives, and the relaxation keeps the starting symmetry unless such an order lowers it. All this is at 0 K, for perfectly ordered crystals, without zero-point energy, spin–orbit coupling, a Hubbard U or long-range dispersion forces."}, "values": {"volume_Å3_per_atom": 19.13, "density_g_per_cm3": 9.09, "formation_energy_eV_per_atom": -0.641, "band_gap_eV": 0.0, "magnetic_order": "none"}, "structure": {"cell": {"a": 6.739}, "sites": [["Pd", "8c", 0.25, 0.25, 0.25], ["Zr", "4a", 0, 0, 0], ["In", "4b", 0.5, 0.5, 0.5]], "relaxed_in": "BLYP", "starting_structure": "a calculated one from the Materials Cloud three-dimensional crystals database, as copied in the data set Massive Atomic Diversity", "before_relaxation": {"space_group": "Fm-3m", "cell": {"a": 6.531}, "sites": [["Pd", "8c", 0.25, 0.25, 0.25], ["Zr", "4a", 0, 0, 0], ["In", "4b", 0.5, 0.5, 0.5]]}}, "notes_on_the_results": {"notes": ["Relaxed Pd₂ZrIn: space group Fm-3m, 4 atoms in the primitive cell, 19.13 Å³ per atom, 9.09 g/cm³", "Neighbours: Pd has 4 In at 2.92 Å, 4 Zr at 2.92 Å and 6 Pd at 3.37 Å. Zr has 8 Pd at 2.92 Å and 6 In at 3.37 Å. In has 8 Pd at 2.92 Å and 6 Zr at 3.37 Å.", "Formation energy: −0.641 eV per atom, from fcc Pd (space group Fm-3m, ferromagnetic in BLYP, unlike the real metal), hcp Zr (space group P6_3/mmc) and tetragonal In (space group I4/mmm).", "Magnetism: no moments. No lower state came from starting with parallel or opposed spins.", "Band gap (BLYP): none, so it is a metal. The density of states at the Fermi level, averaged over about 0.1 eV, is 0.77 per eV per atom."]}, "run_times": {"this_calculation": ["BLYP single point, 8 runs: from 3 s (4 atoms, 432 k-points, spin-polarised, light settings) to 6 s (8 atoms, 256 k-points, spin-polarised, light settings) on 4 vCPUs (AMD EPYC), summing to 32 s.", "BLYP relaxation, 2 runs (4 atoms): 6 s (14×14×14 k-mesh, 3 steps) and 7 s (8×8×8 k-mesh, 5 steps) on 4 vCPUs (AMD EPYC).", "BLYP single point with band energies (4 atoms, 8×8×8 k-mesh, bands at 108 k-points): 4 s on 4 vCPUs (AMD EPYC).", "Together these used 3.3 vCPU-minutes."]}}